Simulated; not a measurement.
{"formula": "UIr2Si2", "space_group": "I4/mmm", "property": "optical response and colour of a metal", "method": {"name": "r²SCAN", "program": "dft", "known_error": "In our tests on 21 metals, its reflectance near 633 nm missed the measured one by 4 percentage points in the median, but by 19 to 28 in copper, TiN and AuAl₂, and in an earlier test by 38 in VN."}, "notes": ["The spectrum is that of independent particles, without local fields or spin–orbit coupling. The free electrons' damping isn't calculated, but taken as 0.1 eV. The transitions between bands are smeared by 0.1 eV, and their lifetimes, which would smooth peaks and dips, are left out.", "A reflectance is a flat surface's at normal incidence, and the colour is that of its mirror reflection in daylight. They and ε are means over polarisations. The film is free-standing and has that mean ε, and the sunlight is AM1.5G. The sphere is far smaller than the wavelength, and a value for a range is a mean over photon energy.", "These are the figures of the magnetic order that is given, and can change much with that order. The plasma energy and colour can be far off if the moments are false. Correlation, which makes the electrons of a narrow f band heavier, is left out, so the real plasma energies are probably lower. r²SCAN misplaces the f levels of uranium, so the transitions from or to them are unreliable.", "The lowest plasmon is taken as the first energy at which ε₁ rises through zero with an ε₂ under 2, or under 5 if that zero is sharp. The strongest peak of energy loss can lie far higher. Over 8 eV ε₁ often grazes zero, so the plasmon can be many eV wide, and another zero could have counted. Its energy hasn't been tested against measurement.", "The remaining notes are on the crystal's structure and ground state.", "A partly filled 5f shell has several states in r²SCAN, and a calculation can end in one that is up to 0.1 eV per atom above the lowest, with another gap and another ranking of the magnetic orders. In our tests, r²SCAN's volumes for metals with moments on uranium ran from 4% too small to 7% too large.", "DFT can miss strong correlation in the 5f bands of uranium, so the real states at the Fermi level may be quite different.", "r²SCAN can give a metal moments that are too large, or that the real one lacks, and can choose the wrong order."], "caution": "The crystal's structure or ground state is in some doubt; see the notes after the results.", "structure": {"cell": {"a": 4.065, "c": 9.998}, "sites": [["U", "2a", 0, 0, 0], ["Ir", "4d", 0, 0.5, 0.25], ["Si", "4e", 0, 0, 0.3803]], "relaxed_in": "r²SCAN", "starting_structure": "a calculated one from the Materials Project"}, "values": {"unscreened_plasma_energy_of_free_electrons_eV": 2.49, "least_unscreened_plasma_energy_over_polarisations_eV": 1.5, "polarisation_of_plasmon_and_onset": "across c", "lowest_plasmon_eV": 18.7, "interband_onset_eV": null, "reflectance_percent": {"450 nm": 50, "550 nm": 51, "633 nm": 51, "650 nm": 51}, "permittivity_at_633_nm": {"ε1": 6.9, "ε2": 21}, "interband_ε2": {"0.5 eV": 16, "0.75 eV": 18, "1 eV": 26, "1.25 eV": 45, "1.5 eV": 27, "2 eV": 21, "3 eV": 13, "5 eV": 9.7}, "colour_CIELAB": {"L*": 77, "a*": 0, "b*": 1, "C*": 1}, "sunlight_absorbed_by_an_opaque_piece_percent": 47, "daylight_through_a_10_nm_film_percent": 23, "width_of_hyperbolic_range_eV": 0.0, "absorption_of_a_small_sphere_in_water_um2_per_um3": {"400 to 700 nm": 13, "700 to 1350 nm": 4.0}, "mean_interband_ε2_from_800_to_2500_nm": 27}, "ground_state": {"method": "r²SCAN", "program": "dft", "energy_above_hull_meV_per_atom": 0, "magnetic_order": "antiferromagnetic"}, "notes_on_the_results": {"notes": ["The free electrons' plasma energy is 2.49 eV (2.9 across c and 1.5 along c). The plasmon is given for light polarised across c, where the crystal conducts best. That polarisation's ε₁ first rises through zero at 0.52 eV, but with an ε₂ of 25 that is too damped to count as a plasmon. The lowest zero that is sharp, or has little loss, is the plasmon at 18.70 eV.", "Up to 8 eV, the mean ε₂ of the transitions between bands has local peaks of 46 at 1.2 eV and 10 at 5.2 eV. For light polarised across c, the ε₂ of the transitions between bands is already over 1 at 0.3 eV, the lowest energy that is looked at, so no onset is given. A clear window, in which it stays under 1 just above the plasmon, is looked for only where the plasmon lies under 5 eV.", "At 633 nm, by axis, ε is 11 + 18i across c and −0.75 + 26i along c. Depending on the polarisation, it reflects 47% across c and 58% along c, a contrast of 11 points.", "Between 0.5 and 5 eV, a small sphere of it in water absorbs with its most prominent peak at 4.48 eV, where its cross-section for each volume is 40 μm² per μm³ and ε is 0.68 + 8.0i for the polarisation that absorbs most. The sphere's plasmon needs ε₁ near −3.5 and a small ε₂.", "From 1.88 eV to 3.18 eV, ε₁ is negative for one polarisation and positive for another, and that is the widest of several such stretches. But to count as hyperbolic it has to be larger in size than ε₂ in both, and no such range is 0.05 eV wide. Within that stretch it comes nearest at 2.24 eV, where ε is 9.2 + 19i across c and −3.7 + 19i along c.", "The remaining notes are on the crystal's structure and ground state.", "The ground state's moments on uranium are the spins alone, without the orbital moments that spin–orbit coupling brings. The real moments on uranium, and their order, may be quite different, and in many such metals they vanish."]}, "run_times": {"this_property": ["r²SCAN single point with independent-particle optics (10 atoms, 576 k-points, 94 empty bands, spin-polarised): 10 min on 16 vCPUs (AMD EPYC)."]}}